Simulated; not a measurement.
{"formula": "K2Se2S", "space_group": "Cmc2_1", "property": "spin–orbit splittings at the band edges", "method": {"name": "r²SCAN with spin–orbit coupling", "program": "dft", "known_error": "In our tests on 11 semiconductors with no atom heavier than tellurium, r²SCAN's split-off energies were typically 5% under the measured ones (in Carrier and Wei, arXiv:cond-mat/0403409), while its gaps are usually too narrow, and its spin splittings have had only one test against measurement (Sakano et al., arXiv:1205.3005)."}, "notes": ["The bands, and so the gap, were made self-consistent with spin–orbit coupling, with no atom moved.", "Coordinates of k are in the reciprocal axes of the conventional cell.", "The remaining notes are on the crystal's structure and ground state.", "The gap in r²SCAN+rVV10 is typically 20 to 30% too narrow, by our tests."], "structure": {"cell": {"a": 7.526, "b": 10.462, "c": 7.421}, "sites": [["K", "4a", 0, 0.091, 0], ["K", "4a", 0, 0.3985, 0.246], ["Se", "8b", 0.2396, 0.3442, 0.8608], ["S", "4a", 0, 0.304, 0.6876]], "relaxed_in": "r²SCAN+rVV10", "starting_structure": "a calculated one, made by putting other elements into a structure from the Materials Project or the Crystallography Open Database and relaxing it with the learned potential PET-OMat"}, "values": {"r²SCAN_gap_without_the_coupling_eV": 1.14, "r²SCAN_gap_with_the_coupling_eV": 1.13, "valence_top_at": "zone-boundary point k = (0.5, 0.5, 0)", "conduction_bottom_at": "zone-boundary point k = (0, 1, 0)", "valence_spin_splitting_meV": 0, "valence_spin_splitting_coefficient_α_eV_Å": 0.06, "conduction_spin_splitting_meV": 0, "conduction_spin_splitting_coefficient_α_eV_Å": 0.24}, "ground_state": {"method": "r²SCAN+rVV10", "program": "dft", "energy_above_hull_meV_per_atom": 32, "magnetic_order": "none"}, "notes_on_the_results": {"notes": ["Without the coupling, neither edge is a threefold level that lies clear of the other bands, so no split-off energy is given.", "Spins at the valence edge: the band's two branches lie within 1 meV of each other. Near the zone-boundary point k = (0.5, 0.5, 0) they part by 2αk, with a linear coefficient α of 0.06 eV Å along [1 0 0] and next to nothing across it. The spins keep mostly to one axis, roughly along [1 −3 0]. Their component along it makes up 94% of their squared length, with each direction of k weighted by its splitting squared. Rashba's pattern makes up 51% of the spins' squared length, with the same weights.", "Spins at the conduction edge: the band's two branches lie within 1 meV of each other. Near the zone-boundary point k = (0, 1, 0) they part by 2αk, with a linear coefficient α of 0.24 eV Å along [1 0 0] and next to nothing across it. The spins keep mostly to one axis, along [0 1 0]. Their component along it makes up 100% of their squared length, with each direction of k weighted by its splitting squared. Rashba's pattern makes up 52% of the spins' squared length, with the same weights."]}, "run_times": {"this_property": ["r²SCAN single point, 2 runs (10 atoms): 15 s (36 k-points) and 30 s (128 k-points) on 4 vCPUs (Intel Xeon).", "r²SCAN single point with band energies, 2 runs (10 atoms, 36 k-points): 15 s (bands at 19 k-points) and 36 s (bands at 53 k-points) on 4 vCPUs (Intel Xeon).", "r²SCAN+SOC single point with band energies (10 atoms, 36 k-points, with a search for the band edges over many further k-points): 83 s on 16 vCPUs (Intel Xeon).", "Together these used 29 vCPU-minutes."]}}